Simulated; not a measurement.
{"formula": "MgWO4", "space_group": "P2/c", "property": "permittivity and refractive index", "units": {}, "notes": ["The starting structure is a measured one from the Crystallography Open Database, with 12 atoms in the primitive cell.", "The ground states with a U are in PBE+U (U = 6.2 eV on W).", "A method without structure_from relaxed the crystal itself. Its time sums all of its runs on this crystal, with any search of magnetic orders. A method with structure_from starts from that ground state, whose runs its time leaves out, and so does one with relaxed_again_from, which then relaxes the crystal by its own method. Runs on elements and free atoms, which many crystals share, are mostly left out too. Machines differ, so like runs' times can differ severalfold. K-points are counted before symmetry."], "notes_on_several_methods": [{"methods": ["B3LYP", "HSE06", "HSE06+D3", "HSEsol", "PBE0", "r²SCAN0", "r²SCANh"], "note": "The force constants come from a coarser k-mesh than usual, and are corrected by the change that r²SCAN shows between the two."}], "calculated": {"the local density approximation": [{"method": "LDA", "program": "our DFT code", "structure_from": "LDA", "calculation": "the dielectric response", "qualified_as": {"refractive index": "of the electrons alone, at long wavelengths", "birefringence": "of the electrons alone, at long wavelengths; in size"}, "values": {"static permittivity": 13.3, "electronic permittivity": 4.47, "refractive index": 2.11, "birefringence": 0.227}, "details": {"static permittivity": "a mean over directions, with 11 along a, 11 across it in the plane of a and b, and 18 normal to that of the calculated P2/c cell", "electronic permittivity": "a mean over directions, with 4.05 along a, 4.35 across it in the plane of a and b, and 5.01 normal to that of the calculated P2/c cell", "refractive index": "a mean over directions, with 2.01 along a, 2.09 across it in the plane of a and b, and 2.24 normal to that of the calculated P2/c cell"}, "vCPU_hours": 0.26, "longest_run": "Our DFT code, LDA DFPT Γ-point phonons, permittivity and Born charges with their ground state (12 atoms, 72 k-points, 288-point k-mesh for the field's response in a reduced basis): 59 s on 16 vCPUs (Intel Xeon)"}], "GGAs": [{"method": "BLYP", "program": "our DFT code", "structure_from": "BLYP", "calculation": "the dielectric response", "qualified_as": {"refractive index": "of the electrons alone, at long wavelengths", "birefringence": "of the electrons alone, at long wavelengths; in size"}, "values": {"static permittivity": 15.3, "electronic permittivity": 4.29, "refractive index": 2.07, "birefringence": 0.235}, "details": {"static permittivity": "a mean over directions, with 12.5 along a, 12.7 across it in the plane of a and b, and 20.7 normal to that of the calculated P2/c cell", "electronic permittivity": "a mean over directions, with 3.89 along a, 4.12 across it in the plane of a and b, and 4.86 normal to that of the calculated P2/c cell", "refractive index": "a mean over directions, with 1.97 along a, 2.03 across it in the plane of a and b, and 2.2 normal to that of the calculated P2/c cell"}, "vCPU_hours": 0.27, "longest_run": "Our DFT code, BLYP DFPT Γ-point phonons, permittivity and Born charges with their ground state (12 atoms, 72 k-points, 288-point k-mesh for the field's response in a reduced basis): 61 s on 16 vCPUs (Intel Xeon)"}, {"method": "PBE", "program": "our DFT code", "structure_from": "PBE", "calculation": "the dielectric response", "qualified_as": {"refractive index": "of the electrons alone, at long wavelengths", "birefringence": "of the electrons alone, at long wavelengths; in size"}, "values": {"static permittivity": 14.7, "electronic permittivity": 4.33, "refractive index": 2.08, "birefringence": 0.227}, "details": {"static permittivity": "a mean over directions, with 12.2 along a, 12.2 across it in the plane of a and b, and 19.6 normal to that of the calculated P2/c cell", "electronic permittivity": "a mean over directions, with 3.93 along a, 4.19 across it in the plane of a and b, and 4.88 normal to that of the calculated P2/c cell", "refractive index": "a mean over directions, with 1.98 along a, 2.05 across it in the plane of a and b, and 2.21 normal to that of the calculated P2/c cell"}, "vCPU_hours": 0.51, "longest_run": "Our DFT code, PBE DFPT Γ-point phonons, permittivity and Born charges with their ground state (12 atoms, 72 k-points, 288-point k-mesh for the field's response in a reduced basis): 1.9 min on 16 vCPUs (Intel Xeon)"}, {"method": "PBEsol", "program": "our DFT code", "structure_from": "PBEsol", "calculation": "the dielectric response", "qualified_as": {"refractive index": "of the electrons alone, at long wavelengths", "birefringence": "of the electrons alone, at long wavelengths; in size"}, "values": {"static permittivity": 13.8, "electronic permittivity": 4.42, "refractive index": 2.1, "birefringence": 0.226}, "details": {"static permittivity": "a mean over directions, with 11.6 along a, 11.5 across it in the plane of a and b, and 18.5 normal to that of the calculated P2/c cell", "electronic permittivity": "a mean over directions, with 4.01 along a, 4.29 across it in the plane of a and b, and 4.95 normal to that of the calculated P2/c cell", "refractive index": "a mean over directions, with 2 along a, 2.07 across it in the plane of a and b, and 2.23 normal to that of the calculated P2/c cell"}, "vCPU_hours": 0.36, "longest_run": "Our DFT code, PBEsol DFPT Γ-point phonons, permittivity and Born charges with their ground state (12 atoms, 72 k-points, 288-point k-mesh for the field's response in a reduced basis): 81 s on 16 vCPUs (Intel Xeon)"}, {"method": "revPBE", "program": "our DFT code", "structure_from": "revPBE", "calculation": "the dielectric response", "qualified_as": {"refractive index": "of the electrons alone, at long wavelengths", "birefringence": "of the electrons alone, at long wavelengths; in size"}, "values": {"static permittivity": 15.4, "electronic permittivity": 4.26, "refractive index": 2.07, "birefringence": 0.227}, "details": {"static permittivity": "a mean over directions, with 13 along a, 12.9 across it in the plane of a and b, and 20.3 normal to that of the calculated P2/c cell", "electronic permittivity": "a mean over directions, with 3.87 along a, 4.11 across it in the plane of a and b, and 4.81 normal to that of the calculated P2/c cell", "refractive index": "a mean over directions, with 1.97 along a, 2.03 across it in the plane of a and b, and 2.19 normal to that of the calculated P2/c cell"}, "vCPU_hours": 1.1, "longest_run": "Our DFT code, revPBE DFPT Γ-point phonons, permittivity and Born charges with their ground state (12 atoms, 72 k-points, 288-point k-mesh for the field's response in a reduced basis): 4.2 min on 16 vCPUs (Intel Xeon)"}, {"method": "RPBE", "program": "our DFT code", "structure_from": "RPBE", "calculation": "the dielectric response", "qualified_as": {"refractive index": "of the electrons alone, at long wavelengths", "birefringence": "of the electrons alone, at long wavelengths; in size"}, "values": {"static permittivity": 15.7, "electronic permittivity": 4.24, "refractive index": 2.06, "birefringence": 0.227}, "details": {"static permittivity": "a mean over directions, with 13.2 along a, 13.2 across it in the plane of a and b, and 20.6 normal to that of the calculated P2/c cell", "electronic permittivity": "a mean over directions, with 3.86 along a, 4.09 across it in the plane of a and b, and 4.79 normal to that of the calculated P2/c cell", "refractive index": "a mean over directions, with 1.96 along a, 2.02 across it in the plane of a and b, and 2.19 normal to that of the calculated P2/c cell"}, "vCPU_hours": 0.98, "longest_run": "Our DFT code, RPBE DFPT Γ-point phonons, permittivity and Born charges with their ground state (12 atoms, 72 k-points, 288-point k-mesh for the field's response in a reduced basis): 3.7 min on 16 vCPUs (Intel Xeon)"}], "GGAs with dispersion forces": [{"method": "PBE+D3", "program": "our DFT code", "structure_from": "PBE+D3", "calculation": "the dielectric response", "qualified_as": {"refractive index": "of the electrons alone, at long wavelengths", "birefringence": "of the electrons alone, at long wavelengths; in size"}, "values": {"static permittivity": 14.0, "electronic permittivity": 4.37, "refractive index": 2.09, "birefringence": 0.229}, "details": {"static permittivity": "a mean over directions, with 11.6 along a, 11.5 across it in the plane of a and b, and 19 normal to that of the calculated P2/c cell", "electronic permittivity": "a mean over directions, with 3.95 along a, 4.23 across it in the plane of a and b, and 4.91 normal to that of the calculated P2/c cell", "refractive index": "a mean over directions, with 1.99 along a, 2.06 across it in the plane of a and b, and 2.22 normal to that of the calculated P2/c cell"}, "vCPU_hours": 0.27, "longest_run": "Our DFT code, PBE+D3 DFPT Γ-point phonons, permittivity and Born charges with their ground state (12 atoms, 72 k-points, 288-point k-mesh for the field's response in a reduced basis): 61 s on 16 vCPUs (Intel Xeon)"}, {"method": "revPBE+D3", "program": "our DFT code", "structure_from": "revPBE+D3", "calculation": "the dielectric response", "qualified_as": {"refractive index": "of the electrons alone, at long wavelengths", "birefringence": "of the electrons alone, at long wavelengths; in size"}, "values": {"static permittivity": 13.9, "electronic permittivity": 4.33, "refractive index": 2.08, "birefringence": 0.229}, "details": {"static permittivity": "a mean over directions, with 11.6 along a, 11.4 across it in the plane of a and b, and 18.9 normal to that of the calculated P2/c cell", "electronic permittivity": "a mean over directions, with 3.92 along a, 4.21 across it in the plane of a and b, and 4.87 normal to that of the calculated P2/c cell", "refractive index": "a mean over directions, with 1.98 along a, 2.05 across it in the plane of a and b, and 2.21 normal to that of the calculated P2/c cell"}, "vCPU_hours": 0.39, "longest_run": "Our DFT code, revPBE+D3 DFPT Γ-point phonons, permittivity and Born charges with their ground state (12 atoms, 72 k-points, 288-point k-mesh for the field's response in a reduced basis): 88 s on 16 vCPUs (Intel Xeon)"}], "meta-GGAs": [{"method": "r²SCAN", "program": "our DFT code", "structure_from": "r²SCAN", "calculation": "the dielectric response", "qualified_as": {"refractive index": "of the electrons alone, at long wavelengths", "birefringence": "of the electrons alone, at long wavelengths; in size"}, "values": {"static permittivity": 13.3, "electronic permittivity": 4.1, "refractive index": 2.03, "birefringence": 0.211}, "details": {"static permittivity": "a mean over directions, with 11 along a, 10.9 across it in the plane of a and b, and 18.1 normal to that of the calculated P2/c cell", "electronic permittivity": "a mean over directions, with 3.74 along a, 3.98 across it in the plane of a and b, and 4.59 normal to that of the calculated P2/c cell", "refractive index": "a mean over directions, with 1.93 along a, 1.99 across it in the plane of a and b, and 2.14 normal to that of the calculated P2/c cell"}, "vCPU_hours": 1.7, "longest_run": "Our DFT code, r²SCAN DFPT Γ-point phonons, permittivity and Born charges with their ground state (12 atoms, 72 k-points, 288-point k-mesh for the field's response in a reduced basis): 6.3 min on 16 vCPUs (Intel Xeon)"}, {"method": "r²SCAN", "program": "VASP 6.6.1", "structure_from": "r²SCAN", "calculation": "the dielectric response", "qualified_as": {"refractive index": "of the electrons alone, at long wavelengths", "birefringence": "of the electrons alone, at long wavelengths; in size"}, "notes": ["VASP calculated the response to a field from finite fields, and the vibrations at Γ from displacements in r²SCAN, for the crystal as our DFT code relaxed it."], "values": {"static permittivity": 13.1, "electronic permittivity": 4.06, "refractive index": 2.02, "birefringence": 0.215}, "details": {"static permittivity": "a mean over directions, with 10.8 along a, 10.8 across it in the plane of a and b, and 17.6 normal to that of the calculated P2/c cell", "electronic permittivity": "a mean over directions, with 3.69 along a, 3.94 across it in the plane of a and b, and 4.55 normal to that of the calculated P2/c cell", "refractive index": "a mean over directions, with 1.92 along a, 1.99 across it in the plane of a and b, and 2.13 normal to that of the calculated P2/c cell"}}, {"method": "r²SCAN", "program": "our DFT code", "structure_from": "r²SCAN+rVV10", "calculation": "the dielectric response", "qualified_as": {"refractive index": "of the electrons alone, at long wavelengths", "birefringence": "of the electrons alone, at long wavelengths; in size"}, "values": {"electronic permittivity": 4.12, "refractive index": 2.03, "birefringence": 0.212}, "details": {"electronic permittivity": "a mean over directions, with 3.75 along a, 4 across it in the plane of a and b, and 4.61 normal to that of the calculated P2/c cell", "refractive index": "a mean over directions, with 1.94 along a, 2 across it in the plane of a and b, and 2.15 normal to that of the calculated P2/c cell"}, "vCPU_hours": 2.9, "longest_run": "Our DFT code, r²SCAN+rVV10 finite-difference Γ-point phonons with their ground state (12 atoms, 72 k-points): 9.3 min on 16 vCPUs (AMD EPYC)", "time_is_shared_with": ["r²SCAN+rVV10"]}, {"method": "r²SCAN", "program": "our DFT code", "structure_from": "r²SCAN+D4", "calculation": "the dielectric response", "qualified_as": {"refractive index": "of the electrons alone, at long wavelengths", "birefringence": "of the electrons alone, at long wavelengths; in size"}, "values": {"electronic permittivity": 4.11, "refractive index": 2.03, "birefringence": 0.212}, "details": {"electronic permittivity": "a mean over directions, with 3.75 along a, 3.99 across it in the plane of a and b, and 4.6 normal to that of the calculated P2/c cell", "refractive index": "a mean over directions, with 1.94 along a, 2 across it in the plane of a and b, and 2.15 normal to that of the calculated P2/c cell"}, "vCPU_hours": 2.2, "longest_run": "Our DFT code, r²SCAN+D4 finite-difference Γ-point phonons with their ground state (12 atoms, 72 k-points): 7.3 min on 16 vCPUs (Intel Xeon)", "time_is_shared_with": ["r²SCAN+D4"]}, {"method": "r²SCAN+D3", "program": "our DFT code", "structure_from": "r²SCAN+D3", "calculation": "the dielectric response", "qualified_as": {"refractive index": "of the electrons alone, at long wavelengths", "birefringence": "of the electrons alone, at long wavelengths; in size"}, "values": {"static permittivity": 13.1, "electronic permittivity": 4.12, "refractive index": 2.03, "birefringence": 0.212}, "details": {"static permittivity": "a mean over directions, with 10.7 along a, 10.7 across it in the plane of a and b, and 17.8 normal to that of the calculated P2/c cell", "electronic permittivity": "a mean over directions, with 3.75 along a, 4 across it in the plane of a and b, and 4.6 normal to that of the calculated P2/c cell", "refractive index": "a mean over directions, with 1.94 along a, 2 across it in the plane of a and b, and 2.15 normal to that of the calculated P2/c cell"}, "vCPU_hours": 1.3, "longest_run": "Our DFT code, r²SCAN+D3 DFPT Γ-point phonons, permittivity and Born charges with their ground state (12 atoms, 72 k-points, 288-point k-mesh for the field's response in a reduced basis): 5.0 min on 16 vCPUs (Intel Xeon)"}, {"method": "r²SCAN+D4", "program": "our DFT code", "structure_from": "r²SCAN+D4", "calculation": "the dielectric response", "values": {"static permittivity": 13.2}, "details": {"static permittivity": "a mean over directions, with 10.8 along a, 10.8 across it in the plane of a and b, and 17.9 normal to that of the calculated P2/c cell"}, "vCPU_hours": 2.2, "longest_run": "Our DFT code, r²SCAN+D4 finite-difference Γ-point phonons with their ground state (12 atoms, 72 k-points): 7.3 min on 16 vCPUs (Intel Xeon)", "time_is_shared_with": ["r²SCAN"]}, {"method": "r²SCAN+rVV10", "program": "our DFT code", "structure_from": "r²SCAN+rVV10", "calculation": "the dielectric response", "values": {"static permittivity": 13.1}, "details": {"static permittivity": "a mean over directions, with 10.7 along a, 10.7 across it in the plane of a and b, and 17.8 normal to that of the calculated P2/c cell"}, "vCPU_hours": 2.9, "longest_run": "Our DFT code, r²SCAN+rVV10 finite-difference Γ-point phonons with their ground state (12 atoms, 72 k-points): 9.3 min on 16 vCPUs (AMD EPYC)", "time_is_shared_with": ["r²SCAN"]}], "functionals with a Hubbard U": [{"method": "PBE+U", "program": "our DFT code", "structure_from": "PBE+U", "calculation": "the dielectric response", "qualified_as": {"refractive index": "of the electrons alone, at long wavelengths", "birefringence": "of the electrons alone, at long wavelengths; in size"}, "values": {"static permittivity": 14.7, "electronic permittivity": 4.24, "refractive index": 2.06, "birefringence": 0.218}, "details": {"static permittivity": "a mean over directions, with 12.1 along a, 12.1 across it in the plane of a and b, and 19.7 normal to that of the calculated P2/c cell", "electronic permittivity": "a mean over directions, with 3.88 along a, 4.1 across it in the plane of a and b, and 4.76 normal to that of the calculated P2/c cell", "refractive index": "a mean over directions, with 1.97 along a, 2.02 across it in the plane of a and b, and 2.18 normal to that of the calculated P2/c cell"}, "vCPU_hours": 0.34, "longest_run": "Our DFT code, PBE+U DFPT Γ-point phonons, permittivity and Born charges with their ground state (12 atoms, 72 k-points, 288-point k-mesh for the field's response in a reduced basis): 76 s on 16 vCPUs (Intel Xeon)"}], "hybrid functionals": [{"method": "B3LYP", "program": "our DFT code", "structure_from": "B3LYP", "calculation": "the dielectric response", "qualified_as": {"refractive index": "of the electrons alone, at long wavelengths", "birefringence": "of the electrons alone, at long wavelengths; in size"}, "values": {"static permittivity": 14.1, "electronic permittivity": 3.9, "refractive index": 1.98, "birefringence": 0.192}, "details": {"static permittivity": "a mean over directions, with 11.8 along a, 11.6 across it in the plane of a and b, and 18.8 normal to that of the calculated P2/c cell", "electronic permittivity": "a mean over directions, with 3.59 along a, 3.77 across it in the plane of a and b, and 4.35 normal to that of the calculated P2/c cell", "refractive index": "a mean over directions, with 1.89 along a, 1.94 across it in the plane of a and b, and 2.08 normal to that of the calculated P2/c cell"}, "vCPU_hours": 5.2, "longest_run": "Our DFT code, B3LYP DFPT Γ-point phonons with their ground state (12 atoms, 36 k-points): 7.3 min on 16 vCPUs (Intel Xeon)"}, {"method": "HSE06", "program": "our DFT code", "structure_from": "HSE06", "calculation": "the dielectric response", "qualified_as": {"refractive index": "of the electrons alone, at long wavelengths", "birefringence": "of the electrons alone, at long wavelengths; in size"}, "values": {"static permittivity": 13.5, "electronic permittivity": 3.89, "refractive index": 1.97, "birefringence": 0.181}, "details": {"static permittivity": "a mean over directions, with 11.5 along a, 11.2 across it in the plane of a and b, and 17.8 normal to that of the calculated P2/c cell", "electronic permittivity": "a mean over directions, with 3.59 along a, 3.78 across it in the plane of a and b, and 4.3 normal to that of the calculated P2/c cell", "refractive index": "a mean over directions, with 1.89 along a, 1.94 across it in the plane of a and b, and 2.07 normal to that of the calculated P2/c cell"}, "vCPU_hours": 7.8, "longest_run": "Our DFT code, HSE06 DFPT permittivity and Born charges with their ground state (12 atoms, 3×3×3 k-mesh, 4×4×4 k-mesh for the field's response in a reduced basis, 3×3×3 k-mesh for the exact exchange in that response): 15 min on 16 vCPUs (AMD EPYC)"}, {"method": "HSE06+D3", "program": "our DFT code", "structure_from": "HSE06+D3", "calculation": "the dielectric response", "qualified_as": {"refractive index": "of the electrons alone, at long wavelengths", "birefringence": "of the electrons alone, at long wavelengths; in size"}, "values": {"static permittivity": 12.8, "electronic permittivity": 3.92, "refractive index": 1.98, "birefringence": 0.182}, "details": {"static permittivity": "a mean over directions, with 10.8 along a, 10.6 across it in the plane of a and b, and 17.1 normal to that of the calculated P2/c cell", "electronic permittivity": "a mean over directions, with 3.61 along a, 3.82 across it in the plane of a and b, and 4.33 normal to that of the calculated P2/c cell", "refractive index": "a mean over directions, with 1.9 along a, 1.96 across it in the plane of a and b, and 2.08 normal to that of the calculated P2/c cell"}, "vCPU_hours": 15, "longest_run": "Our DFT code, HSE06 DFPT permittivity and Born charges with their ground state (12 atoms, 24 k-points, 32-point k-mesh for the field's response in a reduced basis, 3×3×3 k-mesh for the exact exchange in that response): 47 min on 16 vCPUs (Intel Xeon)"}, {"method": "HSEsol", "program": "our DFT code", "structure_from": "HSEsol", "calculation": "the dielectric response", "qualified_as": {"refractive index": "of the electrons alone, at long wavelengths", "birefringence": "of the electrons alone, at long wavelengths; in size"}, "values": {"static permittivity": 12.9, "electronic permittivity": 3.94, "refractive index": 1.98, "birefringence": 0.18}, "details": {"static permittivity": "a mean over directions, with 11 along a, 10.7 across it in the plane of a and b, and 17 normal to that of the calculated P2/c cell", "electronic permittivity": "a mean over directions, with 3.63 along a, 3.84 across it in the plane of a and b, and 4.34 normal to that of the calculated P2/c cell", "refractive index": "a mean over directions, with 1.91 along a, 1.96 across it in the plane of a and b, and 2.08 normal to that of the calculated P2/c cell"}, "vCPU_hours": 12, "longest_run": "Our DFT code, HSEsol DFPT permittivity and Born charges with their ground state (12 atoms, 24 k-points, 32-point k-mesh for the field's response in a reduced basis, 3×3×3 k-mesh for the exact exchange in that response): 27 min on 16 vCPUs (Intel Xeon)"}, {"method": "PBE0", "program": "our DFT code", "structure_from": "PBE0", "calculation": "the dielectric response", "qualified_as": {"refractive index": "of the electrons alone, at long wavelengths", "birefringence": "of the electrons alone, at long wavelengths; in size"}, "values": {"static permittivity": 13.5, "electronic permittivity": 3.87, "refractive index": 1.97, "birefringence": 0.179}, "details": {"static permittivity": "a mean over directions, with 11.5 along a, 11.2 across it in the plane of a and b, and 17.7 normal to that of the calculated P2/c cell", "electronic permittivity": "a mean over directions, with 3.58 along a, 3.76 across it in the plane of a and b, and 4.27 normal to that of the calculated P2/c cell", "refractive index": "a mean over directions, with 1.89 along a, 1.94 across it in the plane of a and b, and 2.07 normal to that of the calculated P2/c cell"}, "vCPU_hours": 8.8, "longest_run": "Our DFT code, PBE0 DFPT Γ-point phonons with their ground state (12 atoms, 36 k-points): 18 min on 16 vCPUs (Intel Xeon)"}, {"method": "r²SCAN with independent particles and HSE06's gap", "program": "our DFT code", "structure_from": "r²SCAN", "calculation": "an absorption spectrum", "qualified_as": {"electronic permittivity": "a mean over directions"}, "values": {"electronic permittivity": 4.4}, "vCPU_hours": 0.52, "longest_run": "Our DFT code, r²SCAN single point with independent-particle optics (12 atoms, 120 k-points, 42 empty bands): 5.3 min on 4 vCPUs (Intel Xeon)", "time_is_shared_with": ["r²SCAN with independent particles and HSE06's gap, at 589 nm", "r²SCAN with independent particles and HSE06's gap, at long wavelengths"]}, {"method": "r²SCAN with independent particles and HSE06's gap, at 589 nm", "program": "our DFT code", "structure_from": "r²SCAN", "calculation": "an absorption spectrum", "qualified_as": {"refractive index": "a mean over directions", "birefringence": "in size"}, "values": {"refractive index": 2.15, "birefringence": 0.11}, "vCPU_hours": 0.52, "longest_run": "Our DFT code, r²SCAN single point with independent-particle optics (12 atoms, 120 k-points, 42 empty bands): 5.3 min on 4 vCPUs (Intel Xeon)", "time_is_shared_with": ["r²SCAN with independent particles and HSE06's gap", "r²SCAN with independent particles and HSE06's gap, at long wavelengths"]}, {"method": "r²SCAN with independent particles and HSE06's gap, at long wavelengths", "program": "our DFT code", "structure_from": "r²SCAN", "calculation": "an absorption spectrum", "qualified_as": {"refractive index": "a mean over directions", "birefringence": "in size"}, "values": {"refractive index": 2.1, "birefringence": 0.102}, "vCPU_hours": 0.52, "longest_run": "Our DFT code, r²SCAN single point with independent-particle optics (12 atoms, 120 k-points, 42 empty bands): 5.3 min on 4 vCPUs (Intel Xeon)", "time_is_shared_with": ["r²SCAN with independent particles and HSE06's gap", "r²SCAN with independent particles and HSE06's gap, at 589 nm"]}, {"method": "r²SCAN0", "program": "our DFT code", "structure_from": "r²SCAN0", "calculation": "the dielectric response", "qualified_as": {"refractive index": "of the electrons alone, at long wavelengths", "birefringence": "of the electrons alone, at long wavelengths; in size"}, "values": {"static permittivity": 12.7, "electronic permittivity": 3.77, "refractive index": 1.94, "birefringence": 0.172}, "details": {"static permittivity": "a mean over directions, with 10.7 along a, 10.5 across it in the plane of a and b, and 17.1 normal to that of the calculated P2/c cell", "electronic permittivity": "a mean over directions, with 3.49 along a, 3.67 across it in the plane of a and b, and 4.15 normal to that of the calculated P2/c cell", "refractive index": "a mean over directions, with 1.87 along a, 1.91 across it in the plane of a and b, and 2.04 normal to that of the calculated P2/c cell"}, "vCPU_hours": 5.4, "longest_run": "Our DFT code, r²SCAN0 DFPT Γ-point phonons with their ground state (12 atoms, 36 k-points): 8.9 min on 16 vCPUs (AMD EPYC)"}, {"method": "r²SCANh", "program": "our DFT code", "structure_from": "r²SCANh", "calculation": "the dielectric response", "qualified_as": {"refractive index": "of the electrons alone, at long wavelengths", "birefringence": "of the electrons alone, at long wavelengths; in size"}, "values": {"static permittivity": 13.1, "electronic permittivity": 3.95, "refractive index": 1.99, "birefringence": 0.194}, "details": {"static permittivity": "a mean over directions, with 10.9 along a, 10.7 across it in the plane of a and b, and 17.6 normal to that of the calculated P2/c cell", "electronic permittivity": "a mean over directions, with 3.62 along a, 3.84 across it in the plane of a and b, and 4.39 normal to that of the calculated P2/c cell", "refractive index": "a mean over directions, with 1.9 along a, 1.96 across it in the plane of a and b, and 2.09 normal to that of the calculated P2/c cell"}, "vCPU_hours": 4.6, "longest_run": "Our DFT code, r²SCANh DFPT Γ-point phonons with their ground state (12 atoms, 36 k-points): 7.3 min on 16 vCPUs (Intel Xeon)"}]}}